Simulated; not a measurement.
{"material": "amorphous Sb₂₆Se₇₄", "nominal_atomic_percent": {"Sb": 26.0, "Se": 74.0}, "how_its_cells_were_made": "A learned potential (a NEP) made 4 melts of about 100 atoms. Molecular dynamics on the forces of r²SCAN+rVV10, by our DFT code at Γ and a low cutoff, cooled them from 1200 to 300 K at 14 K/ps, under 0.3 GPa. The same functional and build, without spin, then relaxed each glass's atoms and volume at 0 K. The load was chosen to bring six trial glasses near their measured densities when a learned potential cooled them. So fast a quench leaves more disorder than a real glass has, and keeps some of its melt's bonds. The composition may really crystallise or unmix.", "cell": "Number 2 of 4. One cell's values scatter about the glass's.", "atoms_in_the_cell": {"Sb": 26, "Se": 74}, "structure": {"method": "A quench on DFT's forces, last relaxed in r²SCAN+rVV10 by our DFT code.", "cubic_cell_side_angstrom": 14.691, "positions_angstrom": {"Sb": [[7.82, 2.2, 11.87], [5.17, 7.2, 12.55], [13.02, 8.81, 8.01], [1.82, 11.65, 4.78], [4.81, 1.71, 14.58], [11.57, 5.59, 7.27], [0.81, 3.53, 8.84], [12.38, 3.04, 3.71], [9.11, 10.61, 3.01], [8.37, 0.51, 0.67], [6.01, 3.3, 3.99], [0.67, 13.92, 10.57], [13.71, 8.89, 0.18], [3.2, 0.0, 7.08], [4.58, 13.69, 11.86], [10.41, 5.76, 13.11], [10.09, 9.28, 14.0], [12.58, 12.59, 12.75], [2.35, 9.92, 12.02], [11.64, 1.31, 9.78], [2.73, 5.08, 0.73], [6.97, 7.3, 3.99], [5.76, 11.57, 0.82], [11.63, 14.1, 6.62], [12.32, 7.36, 3.53], [0.02, 2.42, 0.71]], "Se": [[9.83, 2.04, 7.96], [4.61, 2.54, 10.54], [5.72, 0.09, 7.92], [10.92, 5.19, 3.77], [6.9, 5.8, 11.17], [8.07, 3.71, 5.52], [0.84, 3.13, 6.27], [12.76, 11.82, 4.04], [10.57, 10.62, 11.83], [8.04, 2.94, 14.38], [8.39, 10.78, 7.6], [0.07, 9.81, 10.75], [7.01, 8.09, 14.19], [1.33, 6.9, 11.47], [2.71, 5.41, 4.74], [13.4, 6.4, 8.93], [6.98, 14.48, 12.46], [13.1, 6.58, 1.17], [3.23, 2.69, 1.75], [9.13, 0.07, 6.7], [13.49, 11.88, 10.26], [10.09, 4.64, 9.39], [10.54, 14.14, 3.38], [13.7, 0.32, 12.23], [2.39, 9.68, 1.59], [14.19, 6.49, 5.15], [3.41, 8.82, 6.07], [2.55, 11.89, 0.74], [10.1, 13.0, 12.21], [0.19, 9.72, 2.42], [2.5, 1.65, 9.78], [3.14, 12.4, 8.34], [11.86, 7.82, 12.55], [12.18, 3.11, 0.35], [1.14, 11.66, 13.55], [10.85, 8.08, 6.81], [14.52, 13.34, 4.35], [11.32, 13.5, 9.17], [10.2, 1.19, 12.01], [1.89, 7.85, 13.6], [7.89, 5.97, 6.13], [1.18, 11.61, 7.34], [11.54, 4.37, 11.2], [11.51, 0.84, 0.08], [13.17, 2.81, 6.3], [11.7, 11.52, 6.15], [5.4, 11.42, 12.89], [7.54, 12.27, 5.88], [8.4, 11.54, 0.64], [5.66, 9.14, 6.64], [3.1, 5.29, 10.9], [4.45, 4.3, 5.83], [0.03, 0.49, 8.49], [3.63, 13.42, 4.75], [0.08, 3.68, 3.01], [6.5, 5.29, 2.44], [5.86, 2.34, 8.52], [9.1, 8.04, 2.59], [9.26, 1.37, 2.99], [4.72, 4.91, 13.78], [0.85, 4.26, 13.82], [5.48, 8.94, 1.1], [12.47, 14.46, 1.91], [6.12, 7.84, 8.55], [3.51, 7.51, 4.09], [8.85, 7.1, 11.52], [11.73, 10.48, 0.94], [5.66, 9.53, 10.1], [6.72, 10.92, 4.1], [5.93, 0.21, 1.66], [2.66, 5.38, 8.6], [3.05, 14.68, 13.7], [7.48, 11.14, 9.67], [0.03, 8.6, 6.01]]}}, "density": {"method": "The volume that r²SCAN+rVV10 gave in our DFT code, after its own quench.", "known_error": "It wasn't checked against measurements of glasses with Sb or Te.", "g_per_cm3": 4.72}, "thermal_conductivity": {"method": "Calculated by the harmonic theory of Allen and Feldman, in r²SCAN+rVV10 without spin, by our plane-wave PAW DFT code. That relaxed the cell's atoms again at its volume, to 0.003 eV/Å, and found its force constants by perturbation theory, at 300 eV and Γ. They were interpolated to 4×4×4 wavevectors, with the long-ranged forces of the Born charges. A mode's diffusivity sums its couplings to the others by the heat flux, and we gave that sum's delta function a Gaussian's standard deviation of 0.33 meV, which is four spacings of the lower half of the modes. The modes have Bose–Einstein statistics, and the structure is frozen at every temperature. Anharmonicity, the long free paths of sound waves, any electrons' heat and a film's interfaces are left out.", "known_error": "It usually reads low, and it failed its check on changes. For about 35 chalcogenide glasses and films at room temperature, it gave a median of about 0.75 of the measured value, and 0.6 to 1.15 for eight in ten. Most bulk selenides read about 0.7, as did Ge₂Sb₂Te₅, the best-measured film, while one laboratory's films and two Te-rich glasses mostly read high. It followed the changes among bulk Ge–Ga–Se glasses, but among like tellurides it did worse than assuming none. Other temperatures are unchecked, and many such glasses soften or crystallise below 600 K. Those checks were on cells that learned potentials had cooled, and none has tested cells that DFT cooled.", "at_300_k_w_per_m_k": 0.135, "along_x_y_and_z_at_300_k_w_per_m_k": [0.142, 0.133, 0.131], "by_temperature_w_per_m_k": {"100 K": 0.124, "150 K": 0.13, "200 K": 0.133, "250 K": 0.134, "300 K": 0.135, "400 K": 0.136, "500 K": 0.136, "600 K": 0.137}}, "dielectric_response": {"method": "Perturbation theory in r²SCAN+rVV10 by our DFT code, on one shifted k-point, with the ions' part from the harmonic modes at Γ. One soft mode can dominate that part in a cell.", "known_error": "These weren't checked against measurements, and defect levels in a quenched cell's gap can inflate them. In 99 chalcogenide cells the electronic constant was a median 6% above that of a method in VASP, and the static one 9%. In this cell, the program warned that the k-points may be too few for this response.", "electronic_dielectric_constant": 9.04, "static_dielectric_constant": 16.7, "mean_born_charges_e": {"Sb": 2.79, "Se": -0.98}}, "run_times": ["r²SCAN+rVV10 relaxation, perturbation theory with a field and Allen–Feldman sums in our DFT code (100 atoms): 2,331 s on 16 vCPUs (Intel Xeon)."]}